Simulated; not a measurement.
{"formula": "Bi2MnSe4", "space_group": "C2/m", "property": "magnetic ground state among collinear orders", "method": {"name": "r²SCAN+rVV10", "program": "dft", "known_error": "On insulators without a U in our tests, it told rightly whether a magnet has a net moment or is an antiferromagnet in 124 of 135, missed measured ordered moments by 0.4 μB on average, and gave an order to 9 of 22 that really have none. Its competing phases and elements may have used any of our builds. Put on one zero, their energies agreed within 0.13 meV per atom in nine of ten, but about one magnetic run in fifty ended in another state."}, "notes": ["The moments are spins alone, and a site's is that within a sphere whose radius is about 0.4 of its atom's shortest bond.", "The values with spin–orbit coupling rest on a further run, with no atom moved and the spins started along c. All the others leave it out.", "A crystal with this formula and space group has been made, but this one began from another, predicted structure, and needn't have the same arrangement of atoms.", "Without spin–orbit coupling, the gap in r²SCAN+rVV10 of a compound of Pb, Bi or Po can be far wider than the real one, as it is in PbTe and Bi₂Te₃.", "With spin–orbit coupling a gap in r²SCAN+rVV10 is usually too narrow, so it needn't be nearer the real one than the gap without."], "caution": "Some of these results are doubtful; see the notes after them.", "structure": {"cell": {"a": 14.559, "b": 4.043, "c": 7.15, "beta": 117.18}, "sites": [["Bi", "4i", 0.2725, 0, 0.283], ["Mn", "2a", 0, 0, 0], ["Se", "4i", 0.1102, 0, 0.4292], ["Se", "4i", 0.3823, 0, 0.0256]], "relaxed_in": "r²SCAN+rVV10", "starting_structure": "a calculated one from the Alexandria database"}, "values": {"magnetic_order": "antiferromagnetic", "kind_of_order_is_decided_in_this_method": true, "net_moment_μB_per_formula_unit": 0.0, "site_moments_μB": {"Mn": [4.39, -4.39]}, "with_spin_orbit": {"sizes_of_spin_moments_μB": {"Mn": 4.37}}, "without_it_on_the_same_k_points": {"sizes_of_spin_moments_μB": {"Mn": 4.38}}, "list_of_orders": [{"order": "the ground state's order (spins opposed in none of the Mn–Mn pairs at 4.04 Å, none at 7.15 Å and all at 7.55 Å)", "energy_meV_per_magnetic_atom": -20}, {"order": "spins opposed in none of the Mn–Mn pairs at 4.04 Å, all at 7.15 Å and none at 7.55 Å", "energy_meV_per_magnetic_atom": -18.1}, {"order": "spins opposed in all of the Mn–Mn pairs at 4.04 Å, all at 7.15 Å and half at 7.55 Å", "energy_meV_per_magnetic_atom": -11.5}, {"order": "spins opposed in all of the Mn–Mn pairs at 4.04 Å, none at 7.15 Å and half at 7.55 Å", "energy_meV_per_magnetic_atom": -11.3}, {"order": "parallel spins", "energy_meV_per_magnetic_atom": 0}]}, "ground_state": {"method": "r²SCAN+rVV10", "program": "dft", "energy_above_hull_meV_per_atom": 48}, "notes_on_the_results": {"notes": ["By their coarse meshes of k-points, the list's energies can be several meV off.", "Another structure of this formula, one from the Materials Project in space group C2/m too but with its atoms arranged differently, lies 47 meV per atom below the crystal.", "Spins are parallel out to 7.15 Å, and opposed in all of the Mn–Mn pairs at 7.55 Å and in all at 7.79 Å. The spins form alternating (100) layers, 6.5 Å apart.", "This is the lowest state found from six collinear starts. The list's distances and energies, per Mn, are from rougher runs with fewer k-points, on the structure relaxed from parallel spins. With the full k-points, and relaxed only where that promised a gain, this state lies 17.9 meV per Mn below parallel spins. Relaxing this order promised next to no gain, so its structure is the one to which the parallel start relaxed. The list leaves out further states, from −6.0 up."]}}